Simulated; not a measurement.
{"formula": "CsNpBr6", "space_group": "P-31c", "property": "magnetic ground state among collinear orders", "method": {"name": "r²SCAN+U (U = 1 eV on Np)", "program": "dft", "known_error": "Our tests don't give its error for the magnetic order of a compound of Np or Pu, and it can choose the wrong order, or give one to a crystal that really has none."}, "notes": ["The moments are spins alone, and a site's is that within a sphere whose radius is about 0.4 of its atom's shortest bond.", "The values with spin–orbit coupling rest on a further run, with no atom moved and the spins started along c. All the others leave it out. A small change in an actinide's spin doesn't show that the coupling matters little.", "The moments on neptunium are the spins alone, without the orbital moment, which opposes the spin and is usually as large or larger. The real moments on neptunium, and their order, may be quite different, or they may vanish.", "With spin–orbit coupling a gap in r²SCAN+U is usually too narrow, so it needn't be nearer the real one than the gap without."], "caution": "Some of these results are doubtful; see the notes after them.", "values": {"magnetic_order": "antiferromagnetic", "kind_of_order_is_decided_in_this_method": true, "net_moment_μB_per_formula_unit": 0.0, "site_moments_μB": {"Np": [2.5, -2.5], "Br": [0.09, -0.09]}, "with_spin_orbit": {"sizes_of_spin_moments_μB": {"Np": 2.3}}, "without_it_on_the_same_k_points": {"sizes_of_spin_moments_μB": {"Np": 2.5}}, "list_of_orders": [{"order": "the ground state's order (spins opposed in all of the Np–Np pairs at 6.96 Å and 2/3 at 7.46 Å)", "energy_meV_per_magnetic_atom": -4.2}, {"order": "spins opposed in half of the Np–Np pairs at 6.96 Å and 2/3 at 7.46 Å", "energy_meV_per_magnetic_atom": -4.0}, {"order": "spins opposed in none of the Np–Np pairs at 6.96 Å and 2/3 at 7.46 Å", "energy_meV_per_magnetic_atom": -3.9}, {"order": "spins opposed in all of the Np–Np pairs at 6.96 Å and none at 7.46 Å", "energy_meV_per_magnetic_atom": -0.3}, {"order": "parallel spins", "energy_meV_per_magnetic_atom": 0}]}, "structure": {"cell": {"a": 7.462, "c": 13.921}, "sites": [["Cs", "2c", "1/3", "2/3", 0.25], ["Np", "2b", 0, 0, 0], ["Br", "12i", 0.0982, 0.3298, 0.6127]], "relaxed_in": "r²SCAN+U (U = 1 eV on Np)", "starting_structure": "a calculated one from the Alexandria database"}, "ground_state": {"method": "r²SCAN+U", "program": "dft", "energy_above_hull_meV_per_atom": 84}, "notes_on_the_results": {"notes": ["By their coarse meshes of k-points, the list's energies can be several meV off.", "Another structure of this formula, one from OQMD in space group R-3m, lies 15 meV per atom below the crystal.", "Spins are opposed in all of the Np–Np pairs at 6.96 Å and in 2/3 at 7.46 Å. The spins form alternating (102) layers, 4.7 Å apart. With its spins parallel, the net moment is 2.00 μB per formula unit, which counts the spin outside the spheres too.", "This is the lowest state found from seven collinear starts. The list's distances and energies, per Np, are from rougher runs with fewer k-points, on the structure relaxed from parallel spins. With the full k-points, and relaxed only where that promised a gain, this state lies 4.2 meV per Np below parallel spins. Relaxing this order promised next to no gain, so its structure is the one to which the parallel start relaxed. The list leaves out further states, from −0.2 up.", "The electrons with a U may settle in several states, and this is the lowest that a search found in this cell.", "The ground state's band edges weren't searched for again with spin–orbit coupling, so its gap with that may be too wide."]}}